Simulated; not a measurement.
{"reaction": "GeCl2(NMe3) → GeCl2 + NMe3", "what": "Loss of NMe3 from dichloro(trimethylamine)germanium as a neutral molecule, in the gas", "ligands": {"NMe3": "trimethylamine"}, "about": "Each species is calculated as one uncharged molecule in vacuum, in its lowest form found, whatever its form in a real solid, liquid or vapour. Molecules are chosen to fill series, and some have never been made.", "series": ["Loss of NMe3 from MCl2(NMe3) as a neutral molecule, in the gas", "Loss of L from GeCl2L as a neutral molecule, in the gas"], "method": {"program": "The DFT code, in Gaussian basis sets, with all electrons and scalar relativity (X2C).", "structures": "Shapes, conformers and spins were searched with the learned potential OrbMol-v2. The lowest few of each spin were then relaxed in PBE0-D3(BJ), which also gave the harmonic vibrations. That used x2c-TZVPPall on C and H, and the energies' basis on other atoms.", "energies": "Single points on those structures, each with a search for lower electronic states, in x2c-TZVPPall (quadruple zeta from K on) with added diffuse functions, and with no counterpoise correction. Open shells are unrestricted, and so is a singlet where that lowers it. Each species has the spin that is lowest in ωB97M-V, which is the main method. ωB97M(2) is a double hybrid.", "CCSD(T)": "On restricted Hartree–Fock orbitals, in x2c-TZVPPall, plus MP2's change on going to x2c-QZVPPall with added diffuse functions. Hf to Hg instead have cc-pwCVTZ-PP and cc-pwCVQZ-PP, with core potentials. The valence is correlated, with any shells just under it, and the rest is frozen. It isn't extrapolated to a complete basis.", "thermal_terms": "An ideal gas at 1 bar, of rigid rotors with PBE0-D3(BJ)'s unscaled harmonic vibrations. The entropy of modes under about 100 cm⁻¹ is damped by Grimme's formula. Only one conformer counts, so entropies and free energies of floppy molecules are rough. All the methods share these terms, and the spin–orbit shift.", "charges_and_bond_orders": "Intrinsic charges and spin populations come from the DFT code's own form of intrinsic atomic orbitals, and bond orders are Wiberg–Mayer indices in similar orbitals.", "spin_orbit_coupling": "Only degenerate radicals' first-order lowering is counted, from their PBE0 orbitals, or for a free atom from the DFT code's built-in PBE atom."}, "check_against_measurements": "This reaction counts as unchecked, as the check had too few cases like it. On 25 measured binding enthalpies of neutral ligands (mostly CO on transition metals, and amines and ethers on group 13), ωB97M-V is off by a mean of 13 kJ/mol (12%), and misses the marks that were set beforehand.", "check_of_the_search": "Of 139 random reactions that were searched again, with 2.5 times the effort and other random starts, 0 of 263 species and 2 of 32 saddles came out over 4 kJ/mol lower. The largest fall in a barrier was 41 kJ/mol (13%). The reaction enthalpies moved by a mean of 0.1 kJ/mol (0.04%). That leaves out 1 whose repeat hadn't ended.", "products_less_reactants": {"enthalpy_at_298_K_kJ_per_mol": {"ωB97M-V": 110.5, "PBE0-D3(BJ)": 111.4, "r²SCAN-D4": 112.7, "ωB97M(2)": 115.1, "CCSD(T)": 115.3}, "agreement": "The 5 values agree on its sign. They span 5 kJ/mol, or 4% of ωB97M-V's.", "its_parts_kJ_per_mol": {"ωB97M-V electronic energy": 119.7, "spin–orbit shift": 0.0, "PBE0-D3(BJ) zero-point energy": -9.2, "heating to 298 K": 0.0}, "PBE0-D3(BJ)_entropy_at_298_K_J_per_mol_K": 165, "ωB97M-V_Gibbs_energy_at_1_bar_kJ_per_mol": {"298 K": 61, "500 K": 27, "700 K": -6}, "D3(BJ)_dispersion's_part_of_PBE0's_value_kJ_per_mol": 20.3}, "the_broken_bond_in_PBE0-D3(BJ)": {"ligand": "NMe3", "distances_Å": {"Ge–N": 2.204}, "bond_order": 0.48, "relaxed_force_constant_N_per_m": 80, "ligand's_intrinsic_charge_e": 0.29, "ligand's_Bader_charge_e": 0.15, "electronic_energy_to_part_the_unrelaxed_fragments_kJ_per_mol": 130, "their_relaxation_afterwards_kJ_per_mol": {"the rest": -5, "the ligand": -4}}, "ceilings_on_the_rate": {"method": "A rough ceiling, as no path was searched: the equilibrium constant, times the rate at which the two products would rejoin if every collision of hard spheres 5 Å across did so, and at most kT/h. A barrier to rejoining, a change of spin or the need to line up makes the real rate lower, perhaps by powers of ten. It's the forward rate alone, in the high-pressure limit, so a small molecule at a reactor's pressure can be far slower, and a surface far faster. The rates aren't checked against measurements, and an error of 10 kJ/mol changes one 8-fold at 300 °C. The methods share their entropies, whose error can be tenfold too, and isn't in the spread.", "200 °C": {"log10_of_the_rate_per_s": {"ωB97M-V": 6.3, "PBE0-D3(BJ)": 6.2, "r²SCAN-D4": 6.0, "ωB97M(2)": 5.8, "CCSD(T)": 5.7}, "spread_across_methods_in_powers_of_ten": 0.5, "in_ωB97M-V": {"set_by": "the products' parting", "ΔH_kJ_per_mol": 108, "log10_of_the_prefactor_of_exp(−ΔH/RT)_per_s": 18.2}}, "300 °C": {"log10_of_the_rate_per_s": {"ωB97M-V": 8.4, "PBE0-D3(BJ)": 8.3, "r²SCAN-D4": 8.2, "ωB97M(2)": 7.9, "CCSD(T)": 7.9}, "spread_across_methods_in_powers_of_ten": 0.4, "in_ωB97M-V": {"set_by": "the products' parting", "ΔH_kJ_per_mol": 106, "log10_of_the_prefactor_of_exp(−ΔH/RT)_per_s": 18.0}}, "400 °C": {"log10_of_the_rate_per_s": {"ωB97M-V": 9.8, "PBE0-D3(BJ)": 9.7, "r²SCAN-D4": 9.6, "ωB97M(2)": 9.4, "CCSD(T)": 9.4}, "spread_across_methods_in_powers_of_ten": 0.4, "in_ωB97M-V": {"set_by": "the products' parting", "ΔH_kJ_per_mol": 105, "log10_of_the_prefactor_of_exp(−ΔH/RT)_per_s": 17.9}}}, "species": [{"species": "GeCl2(NMe3)", "name": "dichloro(trimethylamine)germanium", "formula": "C3H9Cl2GeN", "spin": "singlet", "starts_relaxed": {"by the learned potential": 40, "by DFT, until clearly higher": 1}, "in_PBE0-D3(BJ)": {"bonds_to_the_centre": [{"ligand": "Cl", "count": 2, "distances_Å": {"Ge–Cl": 2.245}, "bond_order": 0.86, "relaxed_force_constant_N_per_m": 161, "ligand's_intrinsic_charge_e": -0.4}, {"ligand": "NMe3", "count": 1, "distances_Å": {"Ge–N": 2.204}, "bond_order": 0.48, "relaxed_force_constant_N_per_m": 80, "ligand's_intrinsic_charge_e": 0.29}], "angles_degrees": {"Cl–Ge–Cl": [100], "Cl–Ge–N": [92]}, "centre's_charge_e": {"intrinsic": 0.5, "Bader": 1.11}, "dipole_moment_D": 6.06, "highest_filled_level_eV": -6.92, "orbital_gap_eV": 6.34, "zero_point_energy_kJ_per_mol": 330.8, "entropy_at_298_K_J_per_mol_K": 418, "strongest_harmonic_infrared_bands_[cm⁻¹,km/mol]": [[336, 92], [359, 44], [845, 51], [1514, 40], [3037, 108]], "atoms_Å": "Ge 0.000 0.000 0.000; Cl -0.302 -0.155 -2.219; Cl 1.860 1.258 0.042; C 0.194 -2.940 -0.176; N 1.166 -1.870 0.053; C 1.709 -1.950 1.410; C 2.246 -1.940 -0.934; H -0.622 -2.852 0.544; H -0.210 -2.848 -1.183; H 0.668 -3.919 -0.058; H 0.897 -1.859 2.134; H 2.413 -1.134 1.563; H 2.217 -2.907 1.563; H 2.939 -1.119 -0.765; H 2.773 -2.896 -0.841; H 1.825 -1.846 -1.932"}}, {"species": "GeCl2", "name": "germanium dichloride", "formula": "Cl2Ge", "spin": "singlet", "spins_tried": ["singlet", "triplet"], "starts_relaxed": {"by the learned potential": 14, "by DFT, until clearly higher": 7}, "in_PBE0-D3(BJ)": {"bonds_to_the_centre": [{"ligand": "Cl", "count": 2, "distances_Å": {"Ge–Cl": 2.182}, "bond_order": 1.04, "relaxed_force_constant_N_per_m": 213, "ligand's_intrinsic_charge_e": -0.31}], "angles_degrees": {"Cl–Ge–Cl": [100]}, "centre's_charge_e": {"intrinsic": 0.61, "Bader": 1.14}, "dipole_moment_D": 2.1, "highest_filled_level_eV": -8.22, "orbital_gap_eV": 5.13, "zero_point_energy_kJ_per_mol": 5.6, "entropy_at_298_K_J_per_mol_K": 296, "strongest_harmonic_infrared_bands_[cm⁻¹,km/mol]": [[155, 2], [380, 124], [403, 49]], "atoms_Å": "Ge 0.000 0.000 0.000; Cl 1.237 0.302 -1.771; Cl 1.312 -1.291 1.171"}}, {"species": "NMe3", "name": "trimethylamine", "formula": "C3H9N", "smiles": "CN(C)C", "spin": "singlet"}], "run_times": ["search over shapes, conformers and spins, with the learned potential OrbMol-v2, 3 runs (3 to 16 atoms): 15 to 97 s each on 4 vCPUs (AMD EPYC).", "PBE0-D3(BJ) relaxations and vibrations, in the DFT code (16 atoms): 155 s on 8 vCPUs (AMD EPYC).", "single points in four functionals, with PBE0's charges and bond orders, in the DFT code (16 atoms): 92 s on 8 vCPUs (AMD EPYC).", "PBE0-D3(BJ) relaxations and vibrations, in the DFT code, 2 runs (3 to 13 atoms): 19 to 89 s each on 4 vCPUs (AMD EPYC).", "single points in four functionals, with PBE0's charges and bond orders, in the DFT code, 2 runs (3 to 13 atoms): 13 to 40 s each on 4 vCPUs (AMD EPYC).", "CCSD(T) in a triple-zeta basis, and MP2 in a quadruple-zeta one, in the DFT code (16 atoms): 270 s on 16 vCPUs (AMD EPYC).", "CCSD(T) in a triple-zeta basis, and MP2 in a quadruple-zeta one, in the DFT code (3 atoms): 6 s on 4 vCPUs (AMD EPYC).", "CCSD(T) in a triple-zeta basis, and MP2 in a quadruple-zeta one, in the DFT code (13 atoms): 22 s on 8 vCPUs (AMD EPYC).", "PBE0-D3(BJ) single points of the two unrelaxed fragments, in the DFT code (3 atoms): 6 s on 4 vCPUs (AMD EPYC)."]}